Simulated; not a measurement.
{"formula": "Sr4Ag2O", "space_group": "I4/mmm", "property": "Bader charges", "method": {"name": "r²SCAN, with Bader's analysis of the density", "program": "our DFT code", "known_error": "In our tests on over 100 crystals, our DFT code's and VASP's mean charges of an element differed by 0.01 e in the median, and by about 0.3 e at most, in perchlorates, where our DFT code's match a calculation with all the electrons."}, "notes": ["A Bader charge is not an oxidation state: in a salt it's usually smaller, and in an alloy it also counts how the atoms share the space.", "Our own script averages the atoms' charges, and gives any maximum of the density on a bond between two like atoms of a non-metal or metalloid to those atoms.", "Electrons between the atoms, as in an electride, count as an atom's unless the density has a maximum there."], "values": {"mean_charges_e": {"Sr": 1.3, "Ag": -1.82, "O": -1.57}, "mean_basin_volumes_Å3": {"Sr": 22.5, "Ag": 50.6, "O": 17.9}}, "structure": {"cell": {"a": 4.996, "c": 16.751}, "sites": [["Sr", "4c", 0, 0.5, 0], ["Sr", "4e", 0, 0, 0.1738], ["Ag", "4e", 0, 0, 0.3659], ["O", "2a", 0, 0, 0]], "relaxed_in": "r²SCAN", "starting_structure": "a calculated one from the Alexandria database"}, "ground_state": {"method": "r²SCAN", "program": "our DFT code", "energy_above_hull_meV_per_atom": 80, "magnetic_order": "none"}, "run_times": {"this_property": ["Our DFT code, r²SCAN single point with Bader charges (7 atoms, 392 k-points): 12 s on 4 vCPUs (AMD EPYC)."]}}